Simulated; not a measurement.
{"formula": "Au4Zn3", "space_group": "Im-3m", "property": "Mössbauer parameters", "of": {"nucleus": "197Au"}, "method": {"name": "r²SCAN", "program": "dft", "known_error": "Those of linear gold(I) were 11 to 38% too small, and those of square-planar gold(III) up to 1.9 mm/s off, most of all where the measured one is near zero."}, "notes": ["Spin–orbit coupling is left out, which can move the gradients at and beside Au. In our tests it moved some heavy elements' by next to nothing, and Bi's in Bi₂Se₃ by over half."], "caution": "The crystal's structure or ground state is in some doubt; see the notes after the results.", "structure": {"cell": {"a": 6.191}, "sites": [["Au", "8c", 0.25, 0.25, 0.25], ["Zn", "6b", 0, 0.5, 0.5]], "relaxed_in": "r²SCAN", "starting_structure": "a calculated one from the Open Quantum Materials Database"}, "values": {"sites": {"Au": {"isomer_shift_mm_per_s": null, "quadrupole_splitting_mm_per_s": 0.79, "Vzz_1e21_V_per_m2": 7.47, "asymmetry": 0, "Vzz_axis": "along ⟨111⟩"}}}, "ground_state": {"method": "r²SCAN", "program": "dft", "energy_above_hull_meV_per_atom": 36, "magnetic_order": "none"}, "notes_on_the_results": {"notes": ["The parameters are for atoms at rest. Velocities are for the γ ray of 77.3 keV. The splitting has the sign of eQVzz, for the ground level's tabulated quadrupole moment Q of +547 mb (Stone, IAEA, INDC(NDS)-0833, 2021).", "At Au the isomer shift comes out as +2.16 mm/s.", "By Löwdin's projections in the DFT code, Au's d orbitals hold 9.80 electrons, and dxy + dx²−y² − (dxz + dyz)/2 − dz² is −0.04, with z along the axis of Vzz. These counts move charge from anions to cations, so they compare only between sites with like neighbours, and to about 0.03 electron. A positive imbalance makes Vzz more positive, but uneven p orbitals, which aren't counted, often outweigh it.", "The isomer shift is against a source in Pt, from the density at the nucleus by a straight line that is fitted to the measured shifts of 12 sites. It misses those by nearly a fifth of their range, so the shift isn't given as a value.", "The remaining notes are on the crystal's structure and ground state.", "Another structure of this formula, one from Alexandria in space group R-3, lies 21 meV per atom below the crystal."]}, "run_times": {"this_property": ["r²SCAN single point with electric field gradients (7 atoms, 15×15×15 k-mesh): 42 s on 4 vCPUs (Intel Xeon).", "r²SCAN single point with electric field gradients on a coarser k-mesh as a check (7 atoms, 12×12×12 k-mesh): 23 s on 4 vCPUs (Intel Xeon).", "r²SCAN single point (7 atoms, 9×9×9 k-mesh): 8 s on 4 vCPUs (AMD EPYC).", "Together these used 4.9 vCPU-minutes."]}}